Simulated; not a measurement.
{"fragment": "SiN(C(CH3)(NCH3))(CH3)", "formula": "SiC4H9N2", "face": "Rh(111)", "about": "Part of a network of reactions for the thermal atomic layer deposition of Rh on itself. The slab was cut from the crystal at rev-vdW-DF2's lattice (a = 3.811 Å), and is 6.6 Å thick, with its lowest 50% of atoms held. In rev-vdW-DF2's tests of this slab with Cl, CO and an adatom, a finer k-mesh than the energies' moved an energy of adsorption by up to 0.01 eV (0.6%), a wider cell (where the site was the same) by 0.04 eV (2.1%), and more held layers by 0.06 eV (3.0%), where the percentages are of those energies' mean size. The clean slab has no moment in rev-vdW-DF2, but r²SCAN+rVV10 has a magnetic state that is 3 meV an atom lower, which isn't used.", "method": "Plane-wave PAW DFT. rev-vdW-DF2 made the structures and vibrations, from starts that learned potentials proposed, and r²SCAN+rVV10, optB88-vdW and RPBE are single points on those structures. optB88-vdW is close kin to rev-vdW-DF2, so their agreement shows little, and RPBE has no dispersion, so it binds large fragments too weakly. A star marks what is adsorbed. Each fragment is alone in its cell on a clean face, where a film that grows is crowded and rough. Energies are electronic, with no zero-point energy unless they say so. The slab is Rh64, with its lowest 32 atoms held, in a cell of 1.01 nm² by 25 Å, with a dipole correction. Its k-mesh is 2×2 shifted for structures and 3×3 shifted for energies, which are extrapolated from a Gaussian smearing of 0.2 eV. Each energy had a search for lower electronic states. rev-vdW-DF2's also tested for a magnet, and the other methods have spin only where it found one. Free molecules and solids were relaxed in rev-vdW-DF2 too, in cells and meshes of their own, and each method has one cutoff for them and the slab. Atoms count as bonded within 1.22 times the sum of their covalent radii plus 0.1 Å, and hollows of different stacking aren't told apart. Wavenumbers are with the slab held still, so by the reduced mass the stretch of a bond to one of its atoms is too low, by up to about half where that atom is much the lighter.", "search": "The learned potential PET-MAD relaxed 112 starts, which were made by docking it at random sites. It then tried 96 changes to the lowest. Another learned potential relaxed 144 more starts. DFT relaxed 5 of the proposed structures.", "known_errors": ["Against 9 binding energies of H, O and small molecules on Ru, Rh and Ir, derived from measurements, the mean absolute error was 0.33 eV (29% of the mean size) in rev-vdW-DF2, 0.49 (43%) in r²SCAN+rVV10, 0.33 (29%) in optB88-vdW and 0.29 (25%) in RPBE. In rev-vdW-DF2, all of them were too strong. RPBE's error is mostly that of NH₃ and two alkanes, which it binds too weakly or not at all. In rev-vdW-DF2, 7 differences between them of over 0.2 eV (0.61 on average) were 25% off, and 100% had the right sign. So rev-vdW-DF2 missed our pass mark (0.2 eV and 25%, with differences under 50% off and 85% right in sign). Trends between faces are barely tested. No measured case had a halogen, a precursor or a large ligand, or was on Mo or a compound.", "A random 75 early fragments were searched again, about three times as hard and from another seed. In rev-vdW-DF2 that found a state over 0.1 eV lower (3% of a mean formation energy) in 6 of them, by at most 0.8 eV. The larger ones among them had had about 50 to 65 starts on PET-MAD, where later ones have 112."], "first_starts_that_became_something_else_on_PET-MAD": {"cyclo[C(CH3)(NCH3)N(CH3)Si]*": 28, "[CH3][N]1[Si]2[N]([CH3])[C]12[CH3]*": 3, "cyclo[C(CH3)N(CH3)SiN(CH3)]*": 1}, "formation_energy_eV": {"reaction": "4 CH4(g) + 2 NH3(g) + SiH4(g) → SiN(C(CH3)(NCH3))(CH3)* + 8.5 H2(g)", "rev-vdW-DF2": 1.55, "r²SCAN+rVV10": 1.8, "optB88-vdW": 1.53, "RPBE": 3.85, "range": "2.32 eV, 106% of their mean size (0.27 eV without RPBE)", "signs": "agree"}, "in_rev-vdW-DF2": {"bonded": "N to 1 Rh; Si to 3 Rh", "bonds_to_the_slab_Å": {"N5–Rh(s)": [2.12], "Si16–Rh(s)": [2.24, 2.25, 2.32]}, "own_bonds_Å": {"C1–N5": 1.47, "N5–C6": 1.32, "C6–C7": 1.51, "C6–N11": 1.37, "N11–C12": 1.47, "N11–Si16": 1.77}, "bader_charge_e": 0.99, "bader_charges_e": {"C1": 0.31, "N5": -1.05, "C6": 1.01, "C7": 0.02, "N11": -1.43, "C12": 0.33, "Si16": 1.6}, "work_function_eV": {"clean": 5.43, "with_it": 3.53}, "d_band_centre_of_the_bonded_atoms_when_clean_eV": -1.77, "largest_move_of_a_slab_atom_Å": 0.32, "wavenumbers_cm-1": "38 45 84 91 144 155 189 196 213 256 280 283 314 368 466 494 531 560 688 840 969 1002 1023 1061 1089 1093 1123 1172 1316 1348 1357 1396 1411 1419 1424 1448 1454 1470 1510 2812 2913 2925 2951 2989 2991 3002 3034 3069", "poses_and_their_eV_above_it_on_the_structures_mesh": [["N to 1 Rh; Si to 3 Rh", 0.0], ["N to 1 Rh; Si to 3 Rh", 0.07], ["N to 2 Rh; C to 1 Rh; Si to 3 Rh", 0.16], ["N to 1 Rh (×2); Si to 3 Rh", 0.17]], "structure_Å": "C1 0.00 0.00 2.86; H2 -0.73 -0.48 2.18; H3 -0.42 -0.09 3.87; H4 0.94 -0.58 2.78; N5 0.20 1.39 2.43; C6 0.40 2.28 3.39; C7 0.65 1.83 4.82; H8 1.23 2.58 5.37; H9 -0.30 1.68 5.36; H10 1.21 0.89 4.84; N11 0.41 3.63 3.17; C12 0.61 4.59 4.26; H13 -0.13 4.45 5.07; H14 1.62 4.54 4.68; H15 0.46 5.60 3.85; Si16 0.25 4.33 1.56; Rh(s) 0.24 1.53 0.32; Rh(s) 1.73 3.75 -0.03; Rh(s) 0.24 6.17 0.13; Rh(s) -1.25 3.76 -0.01"}, "run_times": ["a search for a fragment's poses with the learned potential PET-MAD (80 atoms): 1,256 s on 16 vCPUs (Intel Xeon).", "relaxations with a learned potential, and not DFT (80 atoms): 14 s on one shared H100.", "rev-vdW-DF2 relaxation of a slab, 6 runs (64 to 80 atoms): 27 to 302 s each on 16 vCPUs (AMD EPYC).", "rev-vdW-DF2 single point on a slab, with a search for lower electronic states, 3 runs (64 to 80 atoms): 18 to 353 s each on 16 vCPUs (AMD EPYC).", "r²SCAN+rVV10 single point on a slab, with a search for lower electronic states, 2 runs (64 to 80 atoms): 101 to 242 s each on 16 vCPUs (AMD EPYC, Intel Xeon).", "optB88-vdW single point on a slab, with a search for lower electronic states, 2 runs (64 to 80 atoms): 40 to 74 s each on 16 vCPUs (AMD EPYC).", "RPBE single point on a slab, with a search for lower electronic states, 2 runs (64 to 80 atoms): 29 to 66 s each on 16 vCPUs (AMD EPYC).", "rev-vdW-DF2 force constants of an adsorbate by finite differences in the DFT code, 3 runs (80 atoms): 466 to 1,303 s each on 16 vCPUs (AMD EPYC, Intel Xeon)."]}